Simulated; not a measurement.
{"material": "Ba₀.₅Sr₀.₅Sn₀.₅Ti₀.₅O₃/KNbO₃ on SrTiO₃(001)", "family": "junctions of perovskite oxides", "design": {"substrate": "SrTiO3", "face": "001", "first": "Ba0.5Sr0.5Sn0.5Ti0.5O3", "second": "KNbO3"}, "junction": "Ba₀.₅Sr₀.₅Sn₀.₅Ti₀.₅O₃/KNbO₃ on SrTiO₃(001)", "structure": "perovskite", "substrate": "SrTiO₃", "face": "(001)", "method": {"program": "dft", "version": "0.2.0 for most permittivities and relaxations of superlattices", "settings": "PAW at 520 eV. Each layer is relaxed in r²SCAN as a strained bulk crystal. Its band edges are those of a dielectric-dependent hybrid, which is PBE0 with its share of exact exchange set once to the inverse of the layer's electronic permittivity in r²SCAN. r²SCAN adds the shifts from a finer k-mesh and from spin–orbit coupling. The potentials at the atoms of an r²SCAN superlattice line up the two layers, whose middles are held while the interfaces relax, and the barriers are the mean of its two interfaces'."}, "check_against_measurements": {"summary": "The barrier for holes was compared with five measured junctions (Schafranek et al., 2011; Treske et al., 2015; Baniecki et al., 2017; Kim et al., 2019; Hoffmann et al., 2026), which are too few for a verdict. Two of the five are photoemission values that their authors think 0.3 and 0.4 eV too small, and two more junctions were left out since laboratories disagree. Its mean error was 0.58 eV in a value, more than the measured values' mean size of 0.34 eV, and 0.43 eV in a change between two junctions, which beats predicting no change (0.73 eV) only through one of the five. Two barriers calculated as 1.1 eV were measured as 0.16 and 0.30 eV, and one calculated as −0.54 eV as 0.15 eV. HSE06, which hadn't been chosen beforehand, did better on the same five, with 0.37 eV in a value and 0.16 eV in a change. The barrier for electrons did worse than predicting no change, with a mean error of 1.2 eV on six junctions, whose values were derived from valence offsets and gaps, or from tunnelling fits that their authors call underestimates (Kim et al., 2017 and 2019; Cho et al., 2021). Alloys and the gaps are unchecked.", "properties": {"barrier for holes": {"bar": "missed, with too few cases, an error in a change of 0.43 eV, against a bar of 0.35 and 0.73 for predicting no change, and an error in a value of 0.58 eV, against a bar of 0.17", "least_change_taken_as_resolved": "0.75 eV"}}, "failed": {"barrier for electrons": "an error in a change of 0.83 eV, against a bar of 0.13 and 0.27 for predicting no change"}}, "warnings": "An alloy is one small ordered cell, the interfaces are undoped, and the atoms don't vibrate. Whether a layer could be grown, or would relax its strain, separate or take another structure, is untested. Each bulk layer keeps a centre of inversion, so a ferroelectric is calculated unpolarised. The superlattice's free planes can polarise. In five junctions with a titanate, barring their moves in the plane changed the r²SCAN line-up by up to 0.05 eV. Relaxed in the DFT code's r²SCAN, eleven alloys' lattice constants lay from 0.1% below to 0.8% above the interpolated ones, so an alloy's strains can be out by that much. Two B cations in equal amounts are in rock-salt order, whose gap may be far from a random alloy's. The layers share an AO plane at one interface and a BO₂ plane at the other, and the barriers are the mean of the two. Those planes leave no charge even where the cations' valences differ, so any electron gas is left out.", "definitions": "The barrier for electrons is the second layer's conduction edge less the first's, and that for holes is the first's valence edge less the second's. Of the four methods, the last is the result, and the only one that the check against measurements speaks of. The substrate only sets the lattice in the plane. Strain is positive under tension, against a lattice that in an alloy is interpolated linearly between calculated ones.", "barriers_from_the_first_layer_into_the_second_eV": {"r²SCAN": {"electrons": -1.705, "holes": 0.054}, "HSE06": {"electrons": -2.031, "holes": -0.018}, "dielectric-dependent hybrid": {"electrons": -2.098, "holes": -0.231}, "that hybrid with spin–orbit coupling": {"electrons": -2.135, "holes": -0.235}}, "calculated_alignment": "straddling (type I)", "layers": [{"material": "Ba₀.₅Sr₀.₅Sn₀.₅Ti₀.₅O₃", "is_an_ordered_model_of_an_alloy": true, "strains_along_the_cell_vectors_in_the_plane_percent": [-2.81, -2.81], "principal_strains_in_the_plane_percent": [-2.81, -2.81], "strain_along_the_growth_percent": 2.4, "mean_bonds_A": {"Sn–O": 2.039, "Ti–O": 1.95}, "mean_B_O_B_angles_degrees": {"in the plane": 168.6, "across the plane": 180.0}, "electronic_permittivity_r2scan": 4.66, "share_of_exact_exchange": 0.215, "orbitals_of_the_edges_r2scan": {"valence": {"O 2p": 0.981, "Ti 3d": 0.009}, "conduction": {"O 2p": 0.112, "Ti 3d": 0.843, "Ba 5s": 0.005, "Ba 6s": 0.039}}, "gap_eV": {"r²SCAN": 3.653, "HSE06": 4.944, "dielectric-dependent hybrid": 5.357, "that hybrid with spin–orbit coupling": 5.354}, "structure_before_relaxing_A": {"symbols": ["O", "O", "O", "O", "O", "O", "O", "O", "O", "O", "O", "O", "Sn", "Ti", "Ti", "Sn", "Ba", "Sr", "Ba", "Sr"], "cell": [[5.524, 0.0, 0.0], [0.0, 5.524, 0.0], [0.0, 0.0, 8.177909]], "positions": [[1.2429, 1.5191, -0.204432], [4.0049, 1.2429, 0.204432], [1.5191, 4.2811, -0.204432], [4.2811, 4.0049, 0.204432], [0.276221, 0.0, 2.044477], [2.485779, 2.762, 2.044477], [1.2429, 1.5191, 4.293387], [4.0049, 1.2429, 3.884522], [1.5191, 4.2811, 4.293387], [4.2811, 4.0049, 3.884522], [-0.276221, 0.0, 6.133432], [3.038221, 2.762, 6.133432], [0.0, 0.0, 0.0], [2.762, 2.762, 0.0], [0.0, 0.0, 4.088954], [2.762, 2.762, 4.088954], [2.762, 0.0, 2.044477], [0.0, 2.762, 2.044477], [2.762, 0.0, 6.133432], [0.0, 2.762, 6.133432]]}, "structure_after_relaxing_A": {"symbols": ["O", "O", "O", "O", "O", "O", "O", "O", "O", "O", "O", "O", "Sn", "Ti", "Ti", "Sn", "Ba", "Sr", "Ba", "Sr"], "cell": [[5.524, 0.0, 0.0], [0.0, 5.524, 0.0], [2.6e-05, -1.4e-05, 8.231654]], "positions": [[1.532362, 1.299982, 8.231903], [4.271238, 1.572369, 0.000191], [1.252788, 3.951617, 8.231464], [3.991665, 4.224004, -0.000248], [6e-06, -0.000168, 2.098473], [2.762052, 2.762104, 2.017401], [1.189208, 1.509661, 4.115611], [4.061657, 1.229152, 4.115632], [1.462369, 4.294834, 4.116022], [4.334819, 4.014325, 4.116043], [5.524021, 0.000154, 6.133181], [2.761974, 2.761882, 6.214254], [0.0, 0.0, -0.0], [2.762, 2.762, -0.0], [1.3e-05, -7e-06, 4.115827], [2.762013, 2.761993, 4.115827], [2.76203, -2e-05, 2.057838], [-2e-06, 2.761928, 2.057846], [2.761997, 6e-06, 6.173816], [2.8e-05, 2.762058, 6.173808]]}}, {"material": "KNbO₃", "is_an_ordered_model_of_an_alloy": false, "strains_along_the_cell_vectors_in_the_plane_percent": [-2.26, -2.26], "principal_strains_in_the_plane_percent": [-2.26, -2.26], "strain_along_the_growth_percent": 0.91, "mean_bonds_A": {"Nb–O": 1.974}, "mean_B_O_B_angles_degrees": {"in the plane": 179.7, "across the plane": 179.9}, "electronic_permittivity_r2scan": 5.63, "share_of_exact_exchange": 0.178, "orbitals_of_the_edges_r2scan": {"valence": {"O 2p": 0.999}, "conduction": {"Nb 4d": 1.0}}, "gap_eV": {"r²SCAN": 2.002, "HSE06": 2.894, "dielectric-dependent hybrid": 3.028, "that hybrid with spin–orbit coupling": 2.983}, "structure_before_relaxing_A": {"symbols": ["O", "O", "O", "O", "O", "O", "O", "O", "O", "O", "O", "O", "Nb", "Nb", "Nb", "Nb", "K", "K", "K", "K"], "cell": [[5.524, 0.0, 0.0], [0.0, 5.524, 0.0], [0.0, 0.0, 8.102603]], "positions": [[1.2429, 1.5191, -0.202594], [4.0049, 1.2429, 0.202594], [1.5191, 4.2811, -0.202594], [4.2811, 4.0049, 0.202594], [0.276161, 0.0, 2.025651], [2.485839, 2.762, 2.025651], [1.2429, 1.5191, 4.253895], [4.0049, 1.2429, 3.848708], [1.5191, 4.2811, 4.253895], [4.2811, 4.0049, 3.848708], [-0.276161, 0.0, 6.076952], [3.038161, 2.762, 6.076952], [0.0, 0.0, 0.0], [2.762, 2.762, 0.0], [0.0, 0.0, 4.051302], [2.762, 2.762, 4.051302], [2.762, 0.0, 2.025651], [0.0, 2.762, 2.025651], [2.762, 0.0, 6.076952], [0.0, 2.762, 6.076952]]}, "structure_after_relaxing_A": {"symbols": ["O", "O", "O", "O", "O", "O", "O", "O", "O", "O", "O", "O", "Nb", "Nb", "Nb", "Nb", "K", "K", "K", "K"], "cell": [[5.524, 0.0, 0.0], [0.0, 5.524, 0.0], [0.0, 0.0, 8.064634]], "positions": [[1.378053, 1.383935, 8.0637], [4.140053, 1.378065, 0.000934], [1.383947, 4.145935, 8.0637], [4.145947, 4.140065, 0.000934], [0.001094, 0.00026, 2.016159], [2.760906, 2.76226, 2.016159], [1.378053, 1.383935, 4.033251], [4.140053, 1.378065, 4.031383], [1.383947, 4.145935, 4.033251], [4.145947, 4.140065, 4.031383], [5.522906, -0.00026, 6.048476], [2.763094, 2.76174, 6.048476], [0.0, -0.0, 0.0], [2.762, 2.762, 0.0], [0.0, -0.0, 4.032317], [2.762, 2.762, 4.032317], [2.762119, 2.6e-05, 2.016159], [-0.000119, 2.762026, 2.016159], [2.761881, -2.6e-05, 6.048476], [0.000119, 2.761974, 6.048476]]}}], "superlattice": {"thicknesses_A": {"Ba₀.₅Sr₀.₅Sn₀.₅Ti₀.₅O₃": 22.6, "KNbO₃": 26.2}, "atoms_held": [1, 3, 6, 8, 11, 14, 17, 20, 23, 26, 29, 31, 34, 36, 39, 42, 45, 48, 51, 53, 56, 59, 63, 66, 70, 73, 76, 79, 82, 85, 89, 92, 95, 98, 102, 105, 108, 111, 115, 118], "structure_before_relaxing_A": {"symbols": ["O", "O", "O", "O", "O", "O", "O", "O", "O", "O", "O", "O", "O", "O", "O", "O", "O", "O", "O", "O", "O", "O", "O", "O", "O", "O", "O", "O", "O", "O", "O", "O", "O", "Sn", "Sn", "Sn", "Ti", "Ti", "Ti", "Ti", "Ti", "Sn", "Sn", "Sn", "Ba", "Ba", "Ba", "Sr", "Sr", "Sr", "Ba", "Ba", "Sr", "Sr", "Sr", "O", "O", "O", "O", "O", "O", "O", "O", "O", "O", "O", "O", "O", "O", "O", "O", "O", "O", "O", "O", "O", "O", "O", "O", "O", "O", "O", "O", "O", "O", "O", "O", "O", "O", "O", "O", "O", "O", "O", "Nb", "Nb", "Nb", "Nb", "Nb", "Nb", "Nb", "Nb", "Nb", "Nb", "Nb", "Nb", "Nb", "K", "K", "K", "K", "K", "K", "K", "K", "K", "K", "K", "K", "K"], "cell": [[5.524, 0.0, 0.0], [0.0, 5.524, 0.0], [7.1e-05, -3.8e-05, 48.847109]], "positions": [[1.532336, 1.299996, 0.000249], [1.532362, 1.299982, 8.231903], [1.532388, 1.299968, 16.463557], [4.271264, 1.572355, 8.231845], [4.27129, 1.572341, 16.463499], [1.252833, 3.951593, 48.846919], [1.252788, 3.951617, 8.231464], [1.252814, 3.951603, 16.463118], [3.991691, 4.22399, 8.231406], [3.991717, 4.223976, 16.46306], [6e-06, 5.523832, 2.098473], [3.2e-05, 5.523818, 10.330127], [5.8e-05, 5.523804, 18.561781], [2.762052, 2.762104, 2.017401], [2.762078, 2.76209, 10.249055], [2.762104, 2.762076, 18.480709], [1.189208, 1.509661, 4.115611], [1.189234, 1.509647, 12.347265], [1.18926, 1.509633, 20.578919], [4.061657, 1.229152, 4.115632], [4.061683, 1.229138, 12.347286], [4.061709, 1.229124, 20.57894], [1.462369, 4.294834, 4.116022], [1.462395, 4.29482, 12.347676], [1.462421, 4.294806, 20.57933], [4.334819, 4.014325, 4.116043], [4.334845, 4.014311, 12.347697], [4.334871, 4.014297, 20.579351], [2.1e-05, 0.000154, 6.133181], [4.7e-05, 0.00014, 14.364835], [2.761974, 2.761882, 6.214254], [2.762, 2.761868, 14.445908], [2.762026, 2.761854, 22.677562], [-0.0, 0.0, -0.0], [2.6e-05, 5.523986, 8.231654], [5.2e-05, 5.523972, 16.463308], [2.762026, 2.761986, 8.231654], [2.762052, 2.761972, 16.463308], [1.3e-05, 5.523993, 4.115827], [3.9e-05, 5.523979, 12.347481], [6.5e-05, 5.523965, 20.579135], [2.762013, 2.761993, 4.115827], [2.762039, 2.761979, 12.347481], [2.762065, 2.761965, 20.579135], [2.76203, 5.52398, 2.057838], [2.762056, 5.523966, 10.289492], [2.762082, 5.523952, 18.521146], [5.523998, 2.761928, 2.057846], [2.4e-05, 2.761914, 10.2895], [5e-05, 2.7619, 18.521154], [2.761997, 6e-06, 6.173816], [2.762023, -8e-06, 14.40547], [2.8e-05, 2.762058, 6.173808], [5.4e-05, 2.762044, 14.405462], [8e-05, 2.76203, 22.637116], [1.378124, 1.383896, 24.652273], [1.378124, 1.383896, 32.716907], [1.378124, 1.383896, 40.781541], [4.140124, 1.378026, 24.654141], [4.140124, 1.378026, 32.718775], [4.140124, 1.378026, 40.783409], [4.140053, 1.378065, 0.000934], [1.384018, 4.145896, 24.652273], [1.384018, 4.145896, 32.716907], [1.384018, 4.145896, 40.781541], [4.146018, 4.140027, 24.654141], [4.146018, 4.140027, 32.718775], [4.146018, 4.140026, 40.783409], [4.145947, 4.140065, 0.000934], [0.001166, 0.000222, 26.669366], [0.001166, 0.000222, 34.734], [0.001166, 0.000222, 42.798634], [2.760977, 2.762221, 26.669366], [2.760977, 2.762221, 34.734], [2.760977, 2.762221, 42.798634], [1.378124, 1.383896, 28.686458], [1.378124, 1.383896, 36.751092], [1.378124, 1.383896, 44.815726], [4.140124, 1.378026, 28.68459], [4.140124, 1.378026, 36.749224], [4.140124, 1.378026, 44.813858], [1.384018, 4.145896, 28.686458], [1.384018, 4.145896, 36.751092], [1.384018, 4.145896, 44.815726], [4.146018, 4.140027, 28.68459], [4.146018, 4.140027, 36.749224], [4.146018, 4.140027, 44.813858], [5.522978, 5.523702, 22.637049], [5.522978, 5.523702, 30.701683], [5.522978, 5.523702, 38.766317], [5.522978, 5.523702, 46.830951], [2.763166, 2.761702, 30.701683], [2.763165, 2.761702, 38.766317], [2.763166, 2.761702, 46.830951], [7.2e-05, 5.523962, 24.653207], [7.2e-05, 5.523962, 32.717841], [7.2e-05, 5.523962, 40.782475], [2.762072, 2.761962, 24.653207], [2.762071, 2.761962, 32.717841], [2.762072, 2.761962, 40.782475], [2.762, 2.762, -0.0], [7.2e-05, 5.523962, 28.685524], [7.2e-05, 5.523962, 36.750158], [7.2e-05, 5.523962, 44.814792], [2.762072, 2.761962, 28.685524], [2.762072, 2.761962, 36.750158], [2.762072, 2.761962, 44.814792], [2.76219, -1.2e-05, 26.669366], [2.76219, -1.2e-05, 34.734], [2.76219, -1.2e-05, 42.798634], [5.523953, 2.761988, 26.669366], [5.523952, 2.761988, 34.734], [5.523953, 2.761988, 42.798634], [2.761952, 5.523936, 22.637049], [2.761952, 5.523936, 30.701683], [2.761952, 5.523936, 38.766317], [2.761952, 5.523936, 46.830951], [0.000191, 2.761936, 30.701683], [0.000191, 2.761936, 38.766317], [0.000191, 2.761936, 46.830951]]}, "structure_after_relaxing_A": {"symbols": ["O", "O", "O", "O", "O", "O", "O", "O", "O", "O", "O", "O", "O", "O", "O", "O", "O", "O", "O", "O", "O", "O", "O", "O", "O", "O", "O", "O", "O", "O", "O", "O", "O", "Sn", "Sn", "Sn", "Ti", "Ti", "Ti", "Ti", "Ti", "Sn", "Sn", "Sn", "Ba", "Ba", "Ba", "Sr", "Sr", "Sr", "Ba", "Ba", "Sr", "Sr", "Sr", "O", "O", "O", "O", "O", "O", "O", "O", "O", "O", "O", "O", "O", "O", "O", "O", "O", "O", "O", "O", "O", "O", "O", "O", "O", "O", "O", "O", "O", "O", "O", "O", "O", "O", "O", "O", "O", "O", "O", "Nb", "Nb", "Nb", "Nb", "Nb", "Nb", "Nb", "Nb", "Nb", "Nb", "Nb", "Nb", "Nb", "K", "K", "K", "K", "K", "K", "K", "K", "K", "K", "K", "K", "K"], "cell": [[5.524, 0.0, 0.0], [0.0, 5.524, 0.0], [7.1e-05, -3.8e-05, 48.847109]], "positions": [[1.550188, 1.257115, 0.055533], [1.532362, 1.299982, 8.231903], [1.535986, 1.294119, 16.471635], [4.271264, 1.572355, 8.231845], [4.275997, 1.574894, 16.46683], [1.23613, 3.952936, 48.971753], [1.252788, 3.951617, 8.231464], [1.247767, 3.948871, 16.466869], [3.991691, 4.22399, 8.231406], [3.987672, 4.22958, 16.471559], [-0.000195, 5.52327, 2.138277], [3.2e-05, 5.523818, 10.330127], [-0.000421, 5.523737, 18.556794], [2.762821, 2.763244, 2.068895], [2.762078, 2.76209, 10.249055], [2.761824, 2.761615, 18.479204], [1.20597, 1.493018, 4.149265], [1.189234, 1.509647, 12.347265], [1.233156, 1.458893, 20.564405], [4.081447, 1.249952, 4.151838], [4.061683, 1.229138, 12.347286], [4.135779, 1.296359, 20.57146], [1.442445, 4.274448, 4.152105], [1.462395, 4.29482, 12.347676], [1.387047, 4.226467, 20.571308], [4.317547, 4.031758, 4.151165], [4.334845, 4.014311, 12.347697], [4.289709, 4.064233, 20.564539], [8.7e-05, 0.000475, 6.150398], [4.7e-05, 0.00014, 14.364835], [2.761237, 2.761672, 6.234122], [2.762, 2.761868, 14.445908], [2.761608, 2.761394, 22.670958], [7.6e-05, 0.001073, 0.023785], [2.6e-05, 5.523986, 8.231654], [-0.000175, 5.523866, 16.451473], [2.762026, 2.761986, 8.231654], [2.761876, 2.761828, 16.4723], [0.000143, 5.52459, 4.139009], [3.9e-05, 5.523979, 12.347481], [-0.000533, 5.523492, 20.514753], [2.762046, 2.762307, 4.147228], [2.762039, 2.761979, 12.347481], [2.761508, 2.761452, 20.589096], [2.762039, 5.524905, 2.1172], [2.762056, 5.523966, 10.289492], [2.761572, 5.523661, 18.547313], [5.523829, 2.763696, 2.143027], [2.4e-05, 2.761914, 10.2895], [-0.000286, 2.761806, 18.522262], [2.762201, -0.000106, 6.188466], [2.762023, -8e-06, 14.40547], [0.000102, 2.762286, 6.191121], [5.4e-05, 2.762044, 14.405462], [-0.000497, 2.761481, 22.494836], [1.491584, 1.263477, 24.637971], [1.378124, 1.383896, 32.716907], [1.386797, 1.385472, 40.778651], [4.294659, 1.529613, 24.592641], [4.140124, 1.378026, 32.718775], [4.139334, 1.38711, 40.778703], [4.288452, 1.572789, 0.126426], [1.22866, 3.993115, 24.592277], [1.384018, 4.145896, 32.716907], [1.385558, 4.138068, 40.778901], [4.032033, 4.259374, 24.637857], [4.146018, 4.140027, 32.718775], [4.137712, 4.139248, 40.778625], [3.974125, 4.268275, 0.05421], [5e-05, -0.000544, 26.684409], [0.001166, 0.000222, 34.734], [-8.8e-05, 0.000718, 42.770571], [2.76163, 2.761693, 26.638244], [2.760977, 2.762221, 34.734], [2.763178, 2.762462, 42.800539], [1.378026, 1.391644, 28.683417], [1.378124, 1.383896, 36.751092], [1.376248, 1.389414, 44.798343], [4.131431, 1.377214, 28.679924], [4.140124, 1.378026, 36.749224], [4.133648, 1.374824, 44.801723], [1.392387, 4.146162, 28.680505], [1.384018, 4.145896, 36.751092], [1.390646, 4.148121, 44.802072], [4.145829, 4.131787, 28.682921], [4.146018, 4.140027, 36.749224], [4.150113, 4.133064, 44.799366], [5.523652, 5.523517, 22.649357], [5.523345, 5.523859, 30.712462], [5.522978, 5.523702, 38.766317], [5.524285, 5.52558, 46.787199], [2.762659, 2.761896, 30.695575], [2.763165, 2.761702, 38.766317], [2.762725, 2.762267, 46.844626], [-1.6e-05, 5.523527, 24.56452], [7.2e-05, 5.523962, 32.717841], [-0.000214, 5.524021, 40.81834], [2.761908, 2.761588, 24.67737], [2.762071, 2.761962, 32.717841], [2.762058, 2.762051, 40.727204], [2.762108, 2.762845, -0.07466], [-7.3e-05, 5.52373, 28.638351], [7.2e-05, 5.523962, 36.750158], [6e-05, 5.526365, 44.87031], [2.761993, 2.76174, 28.72182], [2.762072, 2.761962, 36.750158], [2.762111, 2.764242, 44.726133], [2.761997, -0.000372, 26.677659], [2.76219, -1.2e-05, 34.734], [2.762446, 0.000929, 42.78584], [5.523915, 2.761637, 26.680197], [5.523952, 2.761988, 34.734], [5.524194, 2.762523, 42.786459], [2.76156, 5.523368, 22.541585], [2.761907, 5.523828, 30.702102], [2.761952, 5.523936, 38.766317], [2.761859, 5.524047, 46.805639], [7.3e-05, 2.76188, 30.702072], [0.000191, 2.761936, 38.766317], [0.000589, 2.763042, 46.823536]]}}, "run_times": ["r²SCAN relaxation of a strained layer in the DFT code, 4 runs (20 atoms): 18 to 64 s each on 16 vCPUs (AMD EPYC, Intel Xeon).", "r²SCAN bands and permittivity of a strained layer in the DFT code, 2 runs (20 atoms): 104 to 238 s each on 16 vCPUs (Intel Xeon).", "r²SCAN, HSE06, dielectric-dependent hybrid and spin–orbit levels of a strained layer in the DFT code, 2 runs (20 atoms): 104 to 166 s each on 16 vCPUs (AMD EPYC, Intel Xeon).", "r²SCAN relaxation of the superlattice (120 atoms): 365 s on 16 vCPUs (AMD EPYC)."]}